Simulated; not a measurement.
{"capacitor": "A film of tetragonal (P4mm) BaTiO₃ (001), 17 cation planes thick, ending in TiO₂, at the polar bulk's lattice, between TiC(001) electrodes", "model": "It's a periodic stack at 0 K, which starts as one domain with abrupt, coherent interfaces, though the search may move their outermost anions. One slab of the electrode joins the film's top to the next image's bottom, which shorts the capacitor. The cell's area is 15.7 Å², each plane has 1 of the film's cations, and the electrodes are strained onto it. All but three planes at each face of the film move sideways as one, so in its middle the octahedra can't tilt, nor the film polarise in its plane. Each electrode is centred on the fourfold axis of a simple perovskite's cell, and the stack is held to whatever symmetry it has.", "method": "Plane-wave PAW DFT in VASP 6.6.1 at 520 eV, with 6 irreducible k-points, Gaussian smearing of 0.15 eV and no spin. For each face the learned potential PET-MAD proposed structures, from the registries that keep a simple perovskite's fourfold axis, at one orientation of the electrode. The whole stack's atoms and its third cell vector were then relaxed in r²SCAN+rVV10, with PET-MAD proposing the steps. Every other method is a single point on that structure. A barrier is the distance from the Fermi level to the film's band edge, extrapolated to its outermost cations along the straight line of the electrostatic potential at its middle's atoms, whose slope is the field. In a polar (001) fluorite that line is fitted with a tail from each face, which falls to 31% a plane, so its field is the one that the middle would have without the faces' distortions. r²SCAN+rVV10's edges are those of a crystal that repeats the film's middle, on a Γ-centred mesh and without spin–orbit coupling. Each other method's edges are those, moved by its difference from r²SCAN+rVV10 in the bulk. r²SCAN+rVV10, PBEsol, LDA and RPBE, whose gaps are too small, are each self-consistent in the whole stack, as is TASK, whose gap is wider. The values with HSE06's edges keep r²SCAN+rVV10's potential and Fermi level in the stack. Here HSE06 is also self-consistent in the whole stack, electrode included, on a coarser mesh of 3 irreducible k-points, of 4×4, with its exact exchange on 2×2. Its difference from r²SCAN+rVV10 on that mesh is added to r²SCAN+rVV10's values on the usual one. A hybrid isn't reliable in metals, so neither HSE06 value is a reference for the other. As a second code, Quantum ESPRESSO 7.5 repeats PBEsol on the same structure and k-points, with PseudoDojo's norm-conserving pseudopotentials at 84 Ry.", "known_errors": "These ideal interfaces miss our marks against measured ones, which are rough, oxidised and full of defects. Our 52 barriers with HSE06's edges are a mean of 0.6 eV (28%) off, counting three that we couldn't calculate as wholly wrong, and their changes between electrodes 0.47 eV (94%), with 71% of signs right. In GaN the Fermi level always came out too near the valence band, by up to 1.2 eV. In our own tests, HSE06 in the whole stack differed from its edges alone by a mean of 0.15 eV, and by up to 0.7 (25%). An electrode twice as thick moved two stacks' barriers by up to 0.07 eV (3%), and Quantum ESPRESSO matched VASP's PBEsol barriers to a mean of 0.01 eV (under 1%). Faces of nearly the same energy can have very different barriers, and the search can miss a lower one. Between HfO₂, Hf₀.₅Zr₀.₅O₂ and ZrO₂ on one electrode, beyond the usual shift between those films, 30% of the barriers differed by over 0.25 eV (14% of their mean), and the worst by 2.5 eV, which can reverse the change on switching. So such a difference may come from the face that was found, and not from the film or electrode.", "numerical_checks": "The relaxation took 7 DFT points, and left a largest force of 0.038 eV/Å. A single point with spin ended with no moment over 0.05 µB. A finer k-mesh moves PBEsol's barriers by up to 0.052 eV (2.8% of its gap), and the voltage across the film from -0.724 to -0.803 V (by 11%).", "doubts": ["The electrode is strained by up to 8.2%.", "Some of these results are doubtful; see the notes after them."], "the_film's_bulk": {"lattice": "stress-free", "atoms_in_its_cell": 5, "that_cell's_r²SCAN+rVV10_edges_A": [3.965, 3.965, 4.061], "angles_deg": [90.0, 90.0, 90.0], "gaps_eV": {"r²SCAN+rVV10": 2.23, "PBEsol": 1.83, "LDA": 1.78, "RPBE": 1.91, "TASK": 2.62, "HSE06": 3.33}, "the_polar_phase's_r²SCAN+rVV10_polarisation_across_the_film_uC_per_cm2": 34.4, "its_PBEsol_optical_permittivity": 5.65}, "the_electrodes": {"crystal": "rock-salt TiC", "face": "TiC(001)", "r²SCAN+rVV10_bulk_a_b_c_A": [4.319, 4.319, 4.319], "principal_strains_to_fit_the_film_percent": [-8.2, -8.2], "atomic_planes": 5, "atoms_in_its_first_plane": {"Ti": 2, "C": 2}}, "outcome_polarised_upwards": "It stays polar, with 65% of the bulk's polarisation across its middle.", "barriers_on_the_coarser_mesh_eV": {"r²SCAN+rVV10": {"for_electrons": [0.47, -0.31]}, "HSE06": {"for_electrons": [1.03, -0.46]}}, "notes_on_the_results": {"doubts": ["In this stack, in r²SCAN+rVV10 a band edge at a face is past the Fermi level, so carriers have spilled into the film. ", "The whole stack's exact exchange is on a halved mesh. "]}, "run_times": ["search for an interface's structure with the learned potential PET-MAD, 2 runs (38 atoms): 31 to 36 s each on 8 vCPUs (Intel Xeon).", "first relaxation of a capacitor with the learned potential PET-MAD (63 atoms): 14 s on 8 vCPUs (Intel Xeon).", "PBEsol single points of a capacitor, and of a crystal that repeats its film's middle, in Quantum ESPRESSO (63 atoms): 896 s on 32 vCPUs (AMD EPYC)."]}